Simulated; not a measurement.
{"formula": "Cr5Se8", "space_group": "C2/m", "property": "surface energy and work function", "of": {"face": "(0 0 1)", "termination": "half a plane of Se, with Cr at 1.36 Å beneath it as cut"}, "method": {"name": "r²SCAN on a slab", "program": "dft", "known_error": "In our r²SCAN tests on four faces of Fe and Ni, work functions were 0.25 to 1.0 eV too low, and Fe's mean surface energy matched measurement; other magnets' are untested."}, "notes": ["The slab was started in the crystal's magnetic order, and no other was tried at the face.", "The surface stress is rough: in our test on one face of a metal, it went from 0.8 to 1.9 N/m with the mesh and the thickness.", "The moments are sizes, for each element's outermost atoms, however deep those lie. Each is within a sphere whose radius is about 0.4 of its atom's shortest bond, so a change in that bond at the face changes the value by that alone.", "The cut leaves half of one plane on each side, and a face that ends in a whole plane can have very different values.", "The cut breaks 5.9 Cr–Se (2.47 Å) bonds per nm², for the two new faces together.", "The slab is bare and stoichiometric. A learned potential (PET-OMat) chose its cut and starting positions, from which r²SCAN relaxed it. A reconstruction may have been missed, and no other thickness was tried.", "The remaining notes are on the crystal's structure and ground state.", "Without a U, r²SCAN can turn an insulating sulfide or selenide with moments into a metal, as r²SCAN did GaV₄S₈ in our tests, though most such metals had no gap in HSE06 either.", "r²SCAN can give a metal moments that are too large, or that the real one lacks, and can choose the wrong order.", "r²SCAN's large moments on Cr made several metals' volumes over 5% too large in our tests."], "caution": "The crystal's structure or ground state is in some doubt; see the notes after the results.", "structure": {"cell": {"a": 18.849, "b": 3.613, "c": 9.033, "beta": 104.08}, "sites": [["Cr", "2a", 0, 0, 0], ["Cr", "4i", 0.2956, 0, 0.6591], ["Cr", "4i", 0.3436, 0, 0.0245], ["Se", "4i", 0.0862, 0, 0.8221], ["Se", "4i", 0.1698, 0, 0.4964], ["Se", "4i", 0.2379, 0, 0.1569], ["Se", "4i", 0.4248, 0, 0.8437]], "relaxed_in": "r²SCAN", "starting_structure": "a calculated one from the Open Quantum Materials Database", "slab": {"atoms": 26, "thickness_A": 17.5, "surface_cell": {"a": 3.61, "b": 9.6, "gamma": 79.1}}}, "values": {"surface_energy_J_per_m2": 0.47, "work_function_eV": 5.74, "tensile_surface_stress_averaged_over_directions_N_per_m": 0.0, "outer_atoms_move_out_from_slab_middle_A": {"Se": 0.07}, "moment_within_spheres_of_topmost_atoms_μB": {"Cr": 2.9}, "their_moment_within_spheres_in_the_crystal_μB": {"Cr": 2.91}}, "ground_state": {"method": "r²SCAN", "program": "dft", "energy_above_hull_meV_per_atom": 14, "magnetic_order": "ferromagnetic"}, "notes_on_the_results": {"notes": ["The remaining notes are on the crystal's structure and ground state.", "Another structure of this formula, one from the Materials Project in space group C2/m too but with its atoms arranged differently, lies 9 meV per atom below the crystal."]}, "run_times": {"this_property": ["The learned potential PET-OMat, first guess at the structure, which DFT may not use (13 atoms): 9 s on 4 vCPUs (AMD EPYC).", "The learned potential PET-OMat, screening and relaxations of candidate slabs, 3 runs (at most 96 atoms): from 39 s (1 face) to 4.8 min (15 faces) on 16 vCPUs, summing to 6.2 min.", "r²SCAN relaxation in a fixed cell, 4 runs (spin-polarised, cell with vacuum, 5 steps): from 1.7 min (26 atoms, 40 k-points) to 2.6 min (52 atoms, 20 k-points) on 16 vCPUs, summing to 8.4 min.", "r²SCAN single point, 8 runs (spin-polarised): from 71 s (13 atoms, 720 k-points) to 3.5 min (26 atoms, 384 k-points) on 16 vCPUs, summing to 18 min.", "Together these used 8.6 vCPU-hours.", "These runs were for 4 cuts of its faces together."]}}